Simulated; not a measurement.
{"formula": "La6MnGe2S14", "space_group": "P3", "property": "band gap", "method": {"name": "HSE06, without phonons or spin–orbit coupling", "program": "dft", "known_error": "In our tests on eight chalcogenides of divalent manganese, HSE06 missed the measured gap by 0.3 eV on average, and was about 1 eV too narrow in the one oxide."}, "notes": ["Whether the gap is direct is judged in the zone of the magnetic cell, which is twice as large as the crystal's primitive cell and folds its bands.", "Excitations within a partly filled d shell can absorb light far below this gap.", "The remaining notes are on the crystal's structure and ground state.", "r²SCAN can choose the wrong magnetic order, or give one to a crystal that really has none."], "structure": {"cell": {"a": 10.392, "c": 5.843}, "sites": [["La", "3d", 0.1245, 0.3567, 0], ["La", "3d", 0.3563, 0.2307, 0.5061], ["Mn", "1a", 0, 0, 0.2395], ["Ge", "1b", "1/3", "2/3", 0.5827], ["Ge", "1c", "2/3", "1/3", 0.0909], ["S", "1b", "1/3", "2/3", 0.2103], ["S", "1c", "2/3", "1/3", 0.7178], ["S", "3d", 0.0864, 0.2436, 0.4753], ["S", "3d", 0.1089, 0.5883, 0.732], ["S", "3d", 0.2435, 0.1595, 0], ["S", "3d", 0.5216, 0.1084, 0.2381]], "relaxed_in": "r²SCAN", "starting_structure": "a guess, made by putting other elements into another crystal's structure, and relaxing or resizing it with learned potentials"}, "values": {"band_gap_eV": 2.55, "gap_type": "indirect", "least_direct_gap_eV": 2.61}, "ground_state": {"method": "r²SCAN", "program": "dft", "energy_above_hull_meV_per_atom": 0, "band_gap_eV": 1.79, "magnetic_order": "antiferromagnetic"}, "run_times": {"this_property": ["HSE06 single point with band energies (46 atoms, 8 k-points, bands at 6 k-points, spin-polarised): 6.5 min on 32 vCPUs (AMD EPYC)."]}}